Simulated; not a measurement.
{"what": "the Si 2p XPS line at a defect", "defect": "interstitial H", "place": "6.5 Å into the Si from interface 1, the upper (001) face of Si under SiO₂", "stack": "HfO₂/SiO₂ on Si(001)", "series": ["XPS lines: interstitial H in a stack of HfO₂/SiO₂ on Si(001), by its depth at interface 1, the upper (001) face of Si under SiO₂", "XPS lines: interstitial H beside site 52 in a stack of HfO₂/SiO₂ on Si(001), and in stacks of the same bonding, by the channel's share of Ge", "XPS lines: interstitial H beside site 52 in a stack of HfO₂/SiO₂ on Si(001), and in stacks of the same bonding, by the high-κ layer's share of Zr"], "model": "The clean cell has 289 atoms and is 10.9 × 10.9 Å in the plane. It repeats 16 Å of Si, 6 Å of amorphous SiO₂, 10 Å of amorphous HfO₂ and 6 Å of amorphous SiO₂, with no vacuum. The cell is a periodic stack of 16 Å of Si(001), at its own r²SCAN lattice in the plane, and 10 Å of amorphous HfO₂, of about 9.5 g/cm³, with 6 Å of amorphous SiO₂ between them on each side. The channel's two faces have 24 Si–O and 4 Si–H bonds, and 2 Si–Si between their own atoms. The film has just enough oxygen to close every shell. The learned potentials NEP89 and PET-MAD melted the film and cooled it over about 160 ps, with restraints that kept the faces' chosen bonds, the layers and a small dipole, and kept it from crystallising. It was chosen from several such quenches for a clean gap and a weak field in the channel, in r²SCAN. r²SCAN made and undid 24 defects in it, to let it settle, and relaxed its atoms and its period. A real interface has many local structures, and this is only one model.", "method": "XPS binding energies by ΔSCF in VASP 6.6.1, with plane waves to 420 eV and PAW potentials, in the screened hybrid HSE06, the meta-GGA r²SCAN and the GGA PBEsol, each self-consistent. A binding energy is the total energy with one core electron taken from one atom, less the ground state's, with the atoms held. The valence electrons relax about the hole. The hole is spherical and has no spin, and the other core electrons are frozen, so there are no multiplets, spin–orbit splittings, satellites or widths. The structures were relaxed beforehand in our DFT code's HSE06. The runs have the one k-point (¼, ¼, ¼). The electron leaves the cell, and the hole's periodic images are removed by this study's own solution of Komsa and Pasquarello's model, with the layers' calculated optical permittivities. That leaves a lone hole at its nearest interface, with the thick layer on each side going on for ever, and with any layer of under 8.5 Å between them as it is. No layer has free carriers. The defect has the lowest form that a search found near its site, from starts that were built by rule or proposed by learned potentials. It's named as it was built, and its bonds show what it became. Only a few of the added and near atoms have a hole. Most near ones were picked for a bond to an added atom or for the largest change of their potential in our DFT code, so they aren't typical. Each charge has the spin that a search for lower electronic states found in our DFT code, and keeps it with the hole. Of the charges that stayed at the defect, those given are up to three that HSE06 has lowest as the Fermi level crosses the gap of Si, with the one at its top, and the neutral one of a bare O vacancy. None under −4 was tried, and those over +4 only for some impurities and added protons. The defect's own images are removed by that model too, with static permittivities, and its cell is lined up with the clean stack at the far atoms. The PAW files are H, Hf_sv_GW, O and Si_GW. VASP's warning from BRMIX comes once, as a charged cell's run starts from neutral atoms' densities, and is harmless there. Where mixing didn't settle, a run went on by direct minimisation, and any error from FEXCP is that first try's.", "known_errors": "Against measurements, this study's HSE06 values (r²SCAN's at metals) were off on average by 0.32 eV (28.4%) in 55 shifts of atoms at interfaces or defects (with the right sign in 50 of the 51 of 0.3 eV or more), 0.33 eV (12.1%) in 16 shifts between layers (with the right sign in 16 of the 16 of 0.3 eV or more) and 0.42 eV (42% of a typical shift of 1 eV) in 38 lines counted from another element's or from a metal's Fermi level. Our marks are 25% with nine right signs in ten for each of the first two groups, and 0.5 eV for the third. By those, the first misses. Without GeO₂'s values, whose miss led us to change Ge's PAW file, the first group was 0.29 eV (26.6%) off, and the first misses. 49 more measured values have no calculated one. A measured peak's assignment to a bonding is itself often inferred, and some were measured on another shell, as Ga's and Ge's 3d. Of the shifts in the first two groups, Si's 36 were 0.20 eV (10.8%) off. As a test of the frozen core, HSE06's shifts between gas molecules were set against all-electron ΔSCF in PySCF: Si 2p was, on average over 5 shifts, 0.26 eV (12%) too large. In r²SCAN, a cell of twice the area moved six shifts in three clean stacks by up to 0.04 eV (4% of a shift of 1 eV), and a 4 × 4 mesh of k-points by up to 0.01. A shift between two layers includes this model's interface dipole. Its error can only be judged from the band offsets, which have the functional's own error too. In our DFT code's HSE06 its barrier for holes from Si into amorphous SiO₂, as a mean over its interfaces, is 0.61 eV (14%) under the median of 4 laboratories' measurements. In our DFT code's HSE06 its barrier for holes from amorphous HfO₂ into amorphous SiO₂, as a mean over its interfaces, is 0.54 eV (53%) under the median of 2 laboratories' measurements. Over this study's defects the size checks average 0.02, 0.03 and 0.07 eV at charges 0, ±1 and ±2 (about 9, 3 and 6% of the initial-state changes), though far-reaching forms have none. At ±3 and ±4, where few have one, the correction for the defect's images averages 0.4 eV (25%). No higher charge has one, so those are the least sure. ", "notes": ["No value is given where the hole pulls an empty level under the filled ones, and draws electrons into it, which sudden photoemission need not do. That is so in r²SCAN and PBEsol for Si52 in charge +1 and Si47 in charge +1."], "conventions": "A shift is positive where the binding energy is higher, and counts from a layer's mean line in the clean stack: Si 2p from that of the Si. A mean line is that of the layer's regular inner atoms, with their mean initial state and the mean screening of up to three of them. A shift's initial-state part is that of the core's Kohn–Sham level in the ground state, and its final-state part is the rest, which comes from how the hole is screened. Each binding energy is calculated as a difference from the same line in a gas, and put on an absolute scale by the measured Si 2p at 107.3 eV in SiH₄ (as given in Ozaki, arXiv:1607.05544, 2016). A shift uses no measured value. The valence edge of Si is its bulk's, at the layer's middle in the clean stack, in each functional's own bands, and a crystal's includes spin–orbit coupling. Its distance from this cell's last filled level is our DFT code's, with r²SCAN's for PBEsol. A measurement from the Fermi level is higher by that level's height over the edge. An IAO charge is an atom's charge in our DFT code's intrinsic atomic orbitals, in HSE06, without the hole. Atoms keep their numbers in the clean stack. A depth counts from the plane that divides two layers, which an interface's own atoms can lie on either side of. Interface 1 is the upper (001) face of Si under SiO₂. Interface 2 is the first interface of SiO₂ with HfO₂. Interface 3 is the second interface of SiO₂ with HfO₂. Interface 4 is the lower (001) face of Si under SiO₂. Added atoms follow the last. A change is an atom's binding energy with the defect, less its own in the clean stack. Places in Å count from the defect's centre, with z across the layers. A size check is what a cell of twice the area, relaxed again, would add to a line's initial-state part, going by the potential at that atom in our DFT code's HSE06. The values don't include it.", "mean_lines_of_the_clean_stack": [{"line": "Si 2p", "layer": "Si", "inner_atoms": 64, "of_which_a_hole_counts_in_the_mean": 1, "shift_eV": "the zero", "Si 2p binding energy from the valence edge of Si, eV": {"HSE06": 99.13, "r²SCAN": 99.28, "PBEsol": 99.59}, "standard_deviation_of_their_initial_state_shifts_in_PBEsol_eV": 0.07, "slope_of_the_layer's_initial_state_shifts_along_z_in_PBEsol_eV_per_nm": 0.03, "part of the line that is screening by the other layers, in the continuum model, eV": 0.02}, {"line": "Si 2p", "layer": "amorphous SiO₂ between interfaces 1 and 2", "inner_atoms": 9, "of_which_a_hole_counts_in_the_mean": 3, "shift_eV": {"HSE06": 3.74, "r²SCAN": 3.83, "PBEsol": 3.45}, "Si 2p binding energy from the valence edge of Si, eV": {"HSE06": 102.87, "r²SCAN": 103.11, "PBEsol": 103.04}, "standard_deviation_of_their_initial_state_shifts_in_PBEsol_eV": 0.21, "slope_of_the_layer's_initial_state_shifts_along_z_in_PBEsol_eV_per_nm": -0.34, "part of the line that is screening by the other layers, in the continuum model, eV": -0.54}, {"line": "Si 2p", "layer": "amorphous SiO₂ between interfaces 3 and 4", "inner_atoms": 8, "of_which_a_hole_counts_in_the_mean": 3, "shift_eV": {"HSE06": 3.92, "r²SCAN": 4.01, "PBEsol": 3.61}, "Si 2p binding energy from the valence edge of Si, eV": {"HSE06": 103.06, "r²SCAN": 103.29, "PBEsol": 103.2}, "standard_deviation_of_their_initial_state_shifts_in_PBEsol_eV": 0.54, "slope_of_the_layer's_initial_state_shifts_along_z_in_PBEsol_eV_per_nm": -0.11, "part of the line that is screening by the other layers, in the continuum model, eV": -0.56}], "the_same_atoms_in_the_clean_stack": [{"atom": "Si52", "place": "7.2 Å into the Si from interface 1", "bonds_angstrom": {"Si44": 2.354, "Si60": 2.354, "Si63": 2.358, "Si47": 2.368}, "iao_charge": 0.0, "Si 2p shift, eV": {"HSE06": 0.01, "r²SCAN": 0.01, "PBEsol": 0.01}, "parts_of_PBEsol's_shift_eV": {"initial_state": 0.01, "final_state": 0.0}}, {"atom": "Si47", "place": "7.2 Å into the Si from interface 4", "bonds_angstrom": {"Si39": 2.357, "Si55": 2.359, "Si36": 2.367, "Si52": 2.368}, "iao_charge": 0.0, "Si 2p shift, eV": {"HSE06": 0.03, "r²SCAN": 0.03, "PBEsol": 0.03}, "parts_of_PBEsol's_shift_eV": {"initial_state": 0.04, "final_state": -0.01}}], "with_the_defect": [{"charge": "+1", "net_spin_moment_mu_B": 0, "Fermi levels at which our DFT code's HSE06 has it lowest of the charges that stayed at the defect, in eV over the valence edge of Si where that layer comes nearest, in a gap of 1.13 eV": [0.0, 0.78], "place": "7.8 Å into the Si from interface 4", "new_bonds_angstrom": {"Si47–H290": 1.6, "Si52–H290": 1.6}, "broken_bonds_angstrom": {"Si47–Si52": 3.18}, "atoms_with_a_hole": [{"atom": "Si52", "which": "bonded to the added H", "place": "7.0 Å into the Si from interface 1", "bonds_angstrom": {"H290": 1.595, "Si44": 2.329, "Si60": 2.334, "Si63": 2.34}, "iao_charge": 0.22, "Si 2p shift, eV": {"HSE06": 1.06}, "change_eV": {"HSE06": 1.05}, "size_check_eV": 0.02}, {"atom": "Si47", "which": "bonded to the added H", "place": "7.0 Å into the Si from interface 4", "bonds_angstrom": {"H290": 1.598, "Si55": 2.332, "Si39": 2.341, "Si36": 2.346}, "iao_charge": 0.22, "Si 2p shift, eV": {"HSE06": 1.08}, "change_eV": {"HSE06": 1.05}, "size_check_eV": 0.02}], "near_atoms_angstrom": {"H290": [0.0, 0.0, 0.0], "Si52": [-0.99, -0.81, 0.96], "Si47": [0.85, 1.05, -0.85], "Si39": [2.09, -0.55, -2.04], "Si63": [0.61, -2.01, 2.17], "Si44": [-2.2, -1.97, -0.66], "Si55": [2.04, 2.22, 0.78], "Si36": [-0.78, 2.22, -2.06], "Si60": [-2.15, 0.83, 2.15], "Si31": [0.6, -1.9, -3.24], "Si53": [1.95, -3.3, 0.73], "Si48": [3.35, -1.93, -0.6], "Si34": [-0.78, -3.3, -1.97], "Si71": [1.93, -0.56, 3.47], "Si64": [3.33, 0.78, 2.12], "Si35": [-3.48, -0.52, -1.99], "Si28": [-2.12, 0.8, -3.39]}, "PBEsol's initial-state changes of the near atoms' lines, with no hole, eV": {"Si52 2p": 0.85, "Si47 2p": 0.85, "Si39 2p": 0.31, "Si63 2p": 0.31, "Si44 2p": 0.31, "Si55 2p": 0.32, "Si36 2p": 0.32, "Si60 2p": 0.32, "Si31 2p": 0.27, "Si53 2p": 0.25, "Si48 2p": 0.25, "Si34 2p": 0.26, "Si71 2p": 0.26, "Si64 2p": 0.25, "Si35 2p": 0.25, "Si28 2p": 0.26}}, {"charge": "−1", "net_spin_moment_mu_B": 0, "Fermi levels at which our DFT code's HSE06 has it lowest of the charges that stayed at the defect, in eV over the valence edge of Si where that layer comes nearest, in a gap of 1.13 eV": [0.79, 1.13], "place": "7.4 Å into the Si from interface 4", "new_bonds_angstrom": {"Si52–H290": 1.72}, "atoms_with_a_hole": [{"atom": "Si52", "which": "bonded to the added H", "place": "7.4 Å into the Si from interface 1", "bonds_angstrom": {"H290": 1.725, "Si44": 2.332, "Si63": 2.334, "Si47": 2.344, "Si60": 2.524}, "iao_charge": 0.07, "Si 2p shift, eV": {"HSE06": -0.44, "r²SCAN": -0.43, "PBEsol": -0.38}, "parts_of_PBEsol's_shift_eV": {"initial_state": -0.39, "final_state": 0.01}, "change_eV": {"HSE06": -0.45, "r²SCAN": -0.44, "PBEsol": -0.39}, "parts_of_PBEsol's_change_eV": {"initial_state": -0.4, "final_state": 0.01}, "size_check_eV": -0.02}, {"atom": "Si47", "which": "2.7 Å from the defect's centre", "place": "7.2 Å into the Si from interface 4", "bonds_angstrom": {"Si52": 2.344, "Si55": 2.35, "Si39": 2.35, "Si36": 2.353}, "iao_charge": 0.0, "Si 2p shift, eV": {"HSE06": -0.45, "r²SCAN": -0.43, "PBEsol": -0.35}, "parts_of_PBEsol's_shift_eV": {"initial_state": -0.31, "final_state": -0.04}, "change_eV": {"HSE06": -0.49, "r²SCAN": -0.47, "PBEsol": -0.38}, "parts_of_PBEsol's_change_eV": {"initial_state": -0.35, "final_state": -0.03}, "size_check_eV": -0.06}], "near_atoms_angstrom": {"H290": [0.0, 0.0, 0.0], "Si52": [-1.04, 1.02, 0.93], "Si53": [1.45, -1.49, 1.1], "Si39": [1.52, 1.25, -1.58], "Si34": [-1.28, -1.51, -1.58], "Si63": [0.14, -0.18, 2.54], "Si47": [0.15, 2.65, -0.28], "Si44": [-2.66, -0.14, -0.28], "Si31": [0.11, -0.12, -2.84], "Si48": [2.85, -0.14, -0.22], "Si45": [0.1, -2.86, -0.25], "Si60": [-2.49, 2.5, 2.36], "Si71": [1.47, 1.22, 3.86], "Si66": [-1.21, -1.5, 3.92], "Si55": [1.5, 3.97, 1.12], "Si49": [-3.98, -1.48, 1.11], "Si36": [-1.25, 3.97, -1.62]}, "PBEsol's initial-state changes of the near atoms' lines, with no hole, eV": {"Si52 2p": -0.4, "Si53 2p": -0.31, "Si39 2p": -0.28, "Si34 2p": -0.27, "Si63 2p": -0.4, "Si47 2p": -0.35, "Si44 2p": -0.34, "Si31 2p": -0.22, "Si48 2p": -0.23, "Si45 2p": -0.23, "Si60 2p": -0.49, "Si71 2p": -0.22, "Si66 2p": -0.23, "Si55 2p": -0.18, "Si49 2p": -0.17, "Si36 2p": -0.19}}], "agreement_of_the_functionals_on_the_changes": {"margin": 0.1, "all methods": {"on_each_atom's_sign": {"agree": 2, "disagree": 0}, "on_each_pair's_order": {"agree": 0, "disagree": 0, "too_close_to_tell": 1}}, "r²SCAN against HSE06": {"on_each_atom's_sign": {"agree": 2, "disagree": 0}, "on_each_pair's_order": {"agree": 0, "disagree": 0, "too_close_to_tell": 1}, "mean_difference": 0.015, "mean_absolute_difference_as_percent_of_the_mean_size": 3.2, "mean_absolute_difference_in_changes_between_atoms_as_percent_of_their_mean_size": null}, "PBEsol against HSE06": {"on_each_atom's_sign": {"agree": 2, "disagree": 0}, "on_each_pair's_order": {"agree": 0, "disagree": 0, "too_close_to_tell": 1}, "mean_difference": 0.085, "mean_absolute_difference_as_percent_of_the_mean_size": 18.1, "mean_absolute_difference_in_changes_between_atoms_as_percent_of_their_mean_size": null}}, "median minutes for one hole on 32 CPUs, with each functional starting from the last one's orbitals": {"PBEsol": 8.8, "r²SCAN": 9.7, "HSE06": 55.9}, "run_times": ["single points of the ground state in VASP, in PBEsol, then r²SCAN, then HSE06, 3 runs (289 to 290 atoms): 4,822 to 5,195 s each on 32 vCPUs (AMD EPYC).", "single points with a core hole in VASP, in PBEsol, then r²SCAN, then HSE06, 13 runs (289 to 290 atoms): 2,772 to 8,116 s each on 32 vCPUs (AMD EPYC, Intel Xeon)."]}